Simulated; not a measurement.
{"property": "XPS core-level shifts at a defect", "host": "zinc-blende InP", "formula": "InP", "space_group": "F-43m", "defect": "C on a site of P", "symbol": "C_P(-1)", "charge": -1, "series": ["Core-level shifts of the host's atoms around a guest on a site of P in zinc-blende InP"], "method": "Every value is calculated by DFT, and not measured, in the plane-wave PAW program VASP 6.6.1. The cell has 216 sites, on a lattice from r²SCAN in our DFT code, with one mean-value k-point, a cutoff of 410 eV and the PAW files C, In and P_GW. The In that gets a hole has In_d instead, whose d shell is in the valence, both with the hole and without, but not in the relaxation or the table of atoms. The start is the lowest state of this charge in an earlier search of many sites, shapes and spins, in r²SCAN and HSE06. Its relaxation is in the meta-GGA r²SCAN, as a closed shell. That state's bonds, charges and core levels are used to choose at most three atoms, within 5.5 Å of the defect. On that structure, r²SCAN, the screened hybrid HSE06 and the GGA PBEsol give each one's binding energy as the difference of two total energies (ΔSCF), without and with a whole core hole. Its electron leaves the cell, the valence electrons relax, and the atoms and the other core electrons are held. The hole has no spin, and there is no spin–orbit coupling. Such an energy holds a constant of the PAW file, so only its shift is given, from a reference in the same supercell. Our own code aligns each cell with the perfect one by its far atoms' core levels, and takes out the potential of a charged defect's images, as Kumagai and Oba's point charges (Phys. Rev. B 89, 195205) in the crystal's calculated static permittivity. Bader charges are from critic2, with the smooth valence density summed in the whole density's basins, so they can differ from all-electron ones. The warm-ups start from neutral atoms' density, which in a charged cell draws a harmless warning from VASP's mixer (BRMIX).", "definitions": "A positive shift is to a higher binding energy. It's that between two peaks of one sample, with one Fermi level, in the limit of few defects. A defect that moves the Fermi level also moves all the peaks together, which isn't counted. A charged defect's own potential is counted, with no screening by free carriers or by a nearby defect of the other sign. The initial-state part is from the Kohn–Sham core level in the ground state, and the screening part is the rest, which is negative where the electrons screen the hole better than at the reference. The final state is the one that an SCF with a closed shell reached, and there are no satellites, widths or intensities. Few atoms lie beside a dilute defect, so a shift doesn't show that its peak could be seen. A small v is a vacancy.", "lab_check": "This method missed its lab check, whose mark was a mean miss of 25%. On 36 shifts of a host's atom with one or two known bonds changed, r²SCAN's mean miss was 0.63 eV, or 56% of the measured shifts' mean size (59% in HSE06 and 52% in PBEsol). Of the 34 that were measured at 0.3 eV or more, it gave 33 the right sign and 1 almost no shift, but it gave the smaller shift of Si–H in silicon the wrong sign. All are lines of O, C, Si, Ge or As, so no metal's line was checked, and none was measured at a lone defect in a bulk crystal. They are of the same bond at a surface, at an interface or in a film, where its strain, screening and charge differ. Our shift was too large in 13 of the 14 where our defect was charged (mostly O–H), and too small in 15 of the 22 where it was neutral. On 6 shifts between two forms of a guest, mostly in heavily doped or implanted samples, r²SCAN's mean miss was 2.55 eV (89%), with every sign right. Most of that miss is from two shifts in SiO₂ between forms of opposite charge, which it made about 2.5 times too large.", "known_error": "In our tests in r²SCAN, a cell about twice as large moved 35 shifts at 16 charged defects by a mean 0.02 eV (1.5% of their mean size) and at most 0.08, and 12 shifts at 6 neutral ones by a mean 0.04 eV (6%) and at most 0.15, at a deep defect in silicon. A cutoff of 600 eV with harder PAW files for the light elements moved 20 shifts by a mean 0.01 eV (0.7%). Like atoms' core levels in the perfect cells differ by up to 0.04 eV, and mostly by under 0.01, so a shift of under 0.1 eV means little. Searching 61 defects again, with three times the random moves, found a lower state at 7 of their 183 stable charges (4%).", "notes": ["C's own line isn't given, as this defect is the reference for C's other forms in this crystal.", "With one k-point, atoms that should be alike beside a deep defect in silicon can differ in their places and shifts, and the most shifted of them is the one given. This host's narrow gap probably gives it the same error.", "In our tests on a few gas molecules, the frozen core of this PAW file for P made P 2p shifts about 8% larger than all-electron ΔSCF's in PySCF."], "lines": [{"line": "In 3d", "atom": "In4", "which": "the In whose bonds the defect changes most, or one of several such, which is on or near a site of its own, 2.2 Å from the nearest part of the defect", "neighbours_in_r²SCAN": "1 C at 2.23 Å and 3 P at 2.61 Å", "Bader_charge_in_r²SCAN_e": 0.89, "against": "the line of In in the perfect crystal", "shift_eV": {"r²SCAN": -0.48, "HSE06": -0.49, "PBEsol": -0.44}, "agreement_between_methods": "The three methods agree on the sign. They span 0.05 eV, or 11% of their mean size.", "parts_in_r²SCAN_eV": {"initial_state": -0.51, "screening": 0.03}, "alignment_and_images_included_in_r²SCAN_eV": -0.2, "reference_sites_in_r²SCAN": [{"neighbours": "4 P at 2.56 Å", "Bader_charge_e": 0.82}]}, {"line": "P 2p", "atom": "P17", "which": "of the P at and around the defect, the one with the largest initial-state shift, which is on or near a site of its own, 4.1 Å from the nearest part of the defect", "neighbours_in_r²SCAN": "4 In at 2.55 to 2.61 Å", "Bader_charge_in_r²SCAN_e": -0.84, "against": "the line of P in the perfect crystal", "shift_eV": {"r²SCAN": -0.3, "HSE06": -0.3, "PBEsol": -0.28}, "agreement_between_methods": "The three methods agree on the sign. They span 0.02 eV, or 7% of their mean size.", "parts_in_r²SCAN_eV": {"initial_state": -0.28, "screening": -0.02}, "alignment_and_images_included_in_r²SCAN_eV": -0.19, "reference_sites_in_r²SCAN": [{"neighbours": "4 In at 2.56 Å", "Bader_charge_e": -0.82}]}], "structure_in_r²SCAN": {"shape": "One C lies on a 4-fold site of P, with 4 In at 2.23 Å.", "largest_force_eV_per_Å": 0.02, "triplet_above_the_closed_shell_at_this_structure_and_k_point_eV": 1.66, "nearest_and_most_shifted_atoms": {"columns": "atom, x, y and z (Å from the defect's middle), Bader charge (e), and initial-state shift (eV; In 3d and P 2p) from its own site in the perfect crystal, or for one of the defect's own atoms from its reference. The initial-state shifts of In are rough here, with the d shell frozen, which has moved them by up to 0.6 eV, or more than their size", "rows": ["C1 0.000 0.000 0.000 -1.15 –", "In2 -1.286 1.286 1.288 +0.89 -0.47", "In3 -1.286 -1.287 -1.286 +0.89 -0.47", "In4 1.288 1.286 -1.286 +0.89 -0.47", "In5 1.287 -1.287 1.287 +0.89 -0.46", "P6 0.021 2.896 -2.896 -0.84 -0.28", "P7 -2.897 -0.021 -2.896 -0.84 -0.28", "P8 -2.897 2.896 0.021 -0.84 -0.28", "P9 2.898 0.019 -2.896 -0.84 -0.28", "P10 -0.019 -2.898 -2.896 -0.84 -0.28", "P11 2.897 2.897 -0.018 -0.84 -0.28", "P12 -0.019 2.897 2.898 -0.84 -0.28", "P13 -2.897 -2.898 -0.018 -0.84 -0.28", "P14 -2.897 0.019 2.898 -0.84 -0.28", "P15 2.897 -2.897 0.019 -0.84 -0.28", "P16 2.897 -0.019 2.898 -0.84 -0.28", "P17 0.019 -2.897 2.898 -0.84 -0.28"]}, "primitive_cell_Å": ["2.9534 -2.9534 0.0000", "-2.9534 0.0000 -2.9533", "2.9534 2.9534 0.0000"], "supercell_matrix": [[-3, -6, -3], [-3, 0, 3], [-3, 0, -3]], "nearest_image_Å": 17.7}, "run_times": ["r²SCAN relaxation in VASP, with core levels and a triplet's single point (216 atoms): 1,358 s on 16 vCPUs (AMD EPYC).", "r²SCAN relaxation of the perfect cell in VASP, with core levels (216 atoms): 463 s on 16 vCPUs (Intel Xeon).", "r²SCAN single point in VASP, and its Bader charges in critic2, 2 runs (216 atoms): 436 to 872 s each on 16 vCPUs (AMD EPYC).", "r²SCAN single points without a core hole and with each, in VASP, from a semilocal warm-up, 4 runs (216 atoms): 1,174 to 2,132 s each on 16 vCPUs (AMD EPYC, Intel Xeon).", "HSE06 single point without a core hole, in VASP, from a semilocal warm-up, 4 runs (216 atoms): 1,694 to 3,326 s each on 16 vCPUs (AMD EPYC, Intel Xeon).", "HSE06 single point with a core hole, in VASP, from a semilocal warm-up, 4 runs (216 atoms): 2,236 to 3,187 s each on 16 vCPUs (AMD EPYC, Intel Xeon).", "PBEsol single points without a core hole and with each, in VASP, from a semilocal warm-up, 4 runs (216 atoms): 555 to 1,257 s each on 16 vCPUs (AMD EPYC).", "PBEsol single point without a core hole, in VASP, from a semilocal warm-up (216 atoms): 196 s on 16 vCPUs (Intel Xeon)."]}